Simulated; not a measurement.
{"formula": "Ti6PtZn5", "space_group": "Cmmm", "property": "altermagnetism and spin splitting", "method": {"name": "r²SCAN", "program": "dft", "known_error": "Its classing of a given order agreed with a second analysis for all 137 antiferromagnets in our tests, so it is as sure as the calculated order and structure."}, "notes": ["In the calculated order, spins are parallel out to 2.82 Å, and opposed in all of the Ti1–Ti1 pairs at 3.82 Å and in all of the Ti2–Ti2 pairs at 3.88 Å. An element's sites are numbered as they come in the structure. The real crystal's pattern can be another.", "The values leave out spin–orbit coupling.", "The remaining notes are on the crystal's structure and ground state.", "r²SCAN can give a metal moments that are too large, or that the real one lacks, and can choose the wrong order."], "structure": {"cell": {"a": 3.963, "b": 12.016, "c": 7.753}, "sites": [["Ti", "4k", 0, 0, 0.2462], ["Ti", "8n", 0, 0.3331, 0.2498], ["Pt", "2b", 0.5, 0, 0], ["Zn", "2c", 0.5, 0, 0.5], ["Zn", "4i", 0, 0.1639, 0], ["Zn", "4j", 0, 0.1656, 0.5]], "relaxed_in": "r²SCAN", "starting_structure": "a calculated one from the Alexandria database"}, "values": {"is_altermagnet": false, "largest_spin_moment_within_a_sphere_μB": 0.72, "best_other_order_less_best_altermagnet_meV_per_magnetic_atom": -57}, "ground_state": {"method": "r²SCAN", "program": "dft", "energy_above_hull_meV_per_atom": 35, "magnetic_order": "antiferromagnetic"}, "notes_on_the_results": {"notes": ["It isn't an altermagnet, since an inversion takes one spin's atoms to the other's, which makes the two spins' bands the same at every k-point. Of the orders that were searched, the best altermagnet lies 57 meV per Ti higher. That compares the best order of each sort on the structure and k-points of the search's rougher runs, and so leaves out what each gains by relaxing."]}}